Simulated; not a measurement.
{"material": "amorphous SiO₂/largely crystalline HfO₂ with an oxide layer of 75% Mo and 25% Tc", "family": "dipole layers between amorphous silica and largely crystalline hafnia", "design": {"dopant": "Tc", "codopant": "Mo", "share": 75}, "added_cations_1e14_per_cm2": {"Mo": 5.44, "Tc": 1.81}, "method": "Learned potentials made this structure. NEP89 quenched the two films, and PET-MAD relaxed them, and then, with every mass set to 25 u, melted the middle of the stack at 5000 K, held it at 3200 K for 4.5 ps, cooled it to 1400 K in 9 ps and then to 100 K, and relaxed it. r²SCAN at 500 eV (PAW, Γ point, dipole correction) then relaxed it for up to 12 steps, towards 0.12 eV/Å. Atoms tagged 0 stayed where the potentials put them, and those tagged 2 moved as one body. The undoped stacks' and crystalline oxides' values were calculated beforehand in the DFT code, with the same PAW files. A threshold shift is the vacuum step of a blank, which is the same stack with a layer of HfO₂, less this stack's. In trials with Tc alone, no chain of bonds joined the silica to the hafnia in 8 of 11 cells. The shift of such a cell is that of two separate faces with the oxide between them, and not of a bonded gate stack.", "check_against_measurements": "This method missed its check: for six elements, differences between mean shifts were 0.32 V off, where 0.25 was allowed and predicting no change gives 0.44. That supports a large change's direction, and not its size. The other quantities are unchecked. No measured shift was compared for Mo. No measured shift was compared for Tc.", "limits": "There is no silicon channel, gate metal or fixed charge, and the layer was put at the interface by hand. The potentials have no explicit long-range electrostatics. PET-MAD's energies favour large dipoles more than r²SCAN's do, so it probably exaggerates differences between layers. The slab's free faces can set its gap. The melt's height is fixed by an assumed volume for each oxide, which the added thickness mostly repeats.", "note": "This is one small glass. Its step scatters from glass to glass by 0.6 to 1.2 V, depending on the layer, so only the mean of many is a prediction. A state's shares are as the DFT code divides it among the atoms, and another division would give other shares.", "zero_of_the_shifts": "The blank only adds HfO₂ to HfO₂, which should shift nothing, yet its vacuum step lies 0.26 ± 0.05 V from that of the stack with no layer, for an unknown cause. So the zero of these shifts is unsure by about that much, and those from the blank were mostly more negative than the measured ones.", "r2SCAN": {"vacuum_step_hafnia_less_silica_eV": -0.936, "slab_gap_eV": 1.257, "highest_filled_state_shares": {"Si": 0.0, "O": 0.95, "Hf": 0.05, "Tc": 0.0, "Mo": 0.0}, "lowest_empty_state_shares": {"Si": 0.0, "O": 0.46, "Hf": 0.04, "Tc": 0.5, "Mo": 0.0}, "threshold_shift_V": -0.976, "largest_force_left_eV_per_angstrom": 0.304, "dopants": {"Mo": {"effective_coordination_number": 4.04, "oxygen_bond_angstrom": 1.79, "share_of_its_oxygens_on_Si": 0.31, "share_of_its_oxygens_on_Hf": 0.38}, "Tc": {"effective_coordination_number": 4.47, "oxygen_bond_angstrom": 1.783, "share_of_its_oxygens_on_Si": 0.0, "share_of_its_oxygens_on_Hf": 0.5}}, "Si_O_Si_bridges": 44, "oxygens_on_one_Si": 8, "O_O_bonds": 0}, "structure_from_the_learned_potentials": {"cell_angstrom": [10.5, 10.5, 31.0], "elements": "Si Si O O O O Si Si O Si Si Si O O Si O O O O O Si Si Si O Si Si O O Si Si O Si O O O O O Si Si O O O O O O O O O O O Si O Si O O O Si O O O Si O O O O O O O O Si Si O O O O O O O O Hf Hf O Hf Hf O O Hf O O Hf Hf O O O Hf O O O O O O O Hf O O Hf Hf Hf Hf O O Hf Hf O O O Hf Hf O O O O O O Hf O O Hf Hf O O O O Hf O O Hf O O O Hf O Hf O Tc O O O Mo O O O Mo O O O Mo O O Mo O Tc O O Mo O O O O O O O O Mo O O O", "tags": "010100010111011111010101011000001110111100011011101101011010000110011010122222112222222112211212121211111112222112212221112122121212211111221111111111111111111111111111111111111", "positions_angstrom": [[0.085, 1.847, 6.2], [1.014, 8.068, 9.214], [5.733, 1.923, 8.862], [1.306, 2.844, 11.373], [9.48, 2.924, 5.569], [9.494, 8.159, 6.14], [8.336, 3.964, 6.196], [1.271, 8.313, 12.201], [6.788, 7.422, 5.91], [2.536, 3.771, 10.812], [6.913, 0.956, 9.519], [1.584, 10.107, 14.718], [6.843, 3.628, 5.621], [3.88, 6.192, 14.044], [5.291, 7.708, 10.914], [2.109, 6.941, 12.301], [6.774, 7.412, 10.382], [10.199, 8.148, 12.579], [8.656, 5.58, 6.091], [7.708, 8.865, 12.876], [0.212, 9.227, 6.491], [0.301, 5.264, 10.033], [4.4, 2.756, 8.467], [10.39, 5.076, 11.612], [8.275, 7.118, 6.572], [7.668, 8.353, 9.401], [1.321, 8.805, 10.645], [4.267, 8.167, 5.129], [3.259, 9.254, 5.879], [3.869, 7.798, 8.247], [1.657, 8.867, 5.768], [5.261, 3.991, 5.882], [9.142, 2.704, 11.42], [4.619, 6.39, 11.515], [3.132, 4.45, 12.167], [4.216, 2.88, 5.257], [5.234, 8.867, 12.043], [8.383, 1.406, 12.0], [6.18, 9.056, 13.343], [3.659, 3.111, 9.859], [1.594, 2.156, 5.651], [10.28, 0.24, 6.004], [2.362, 7.375, 8.675], [4.554, 8.234, 9.611], [1.84, 9.381, 13.287], [8.092, 7.309, 8.192], [8.399, 1.508, 9.151], [1.214, 1.044, 17.203], [2.931, 0.586, 14.831], [3.715, 9.208, 7.449], [10.436, 3.497, 12.037], [8.911, 8.706, 10.367], [5.203, 6.975, 5.808], [0.227, 0.576, 14.596], [8.313, 3.641, 7.776], [9.384, 0.133, 11.954], [9.026, 9.055, 11.947], [0.012, 2.103, 7.801], [0.046, 6.75, 9.453], [4.516, 6.73, 7.247], [3.172, 1.799, 5.928], [5.078, 5.465, 5.182], [3.427, 1.845, 7.539], [1.889, 4.948, 9.895], [10.029, 4.006, 9.398], [3.462, 0.288, 5.371], [4.916, 3.97, 7.494], [6.99, 1.096, 11.179], [6.943, 9.839, 9.082], [9.313, 2.744, 8.67], [3.404, 5.997, 12.514], [0.502, 9.185, 8.109], [0.84, 0.126, 19.814], [4.316, 4.246, 24.059], [1.839, 2.491, 25.816], [4.648, 5.996, 25.87], [9.898, 2.489, 25.871], [1.84, 5.993, 25.817], [5.134, 9.757, 18.44], [9.449, 6.115, 20.502], [3.206, 9.493, 24.343], [7.088, 9.494, 25.815], [5.793, 7.742, 25.445], [0.542, 4.238, 25.446], [4.316, 0.744, 24.059], [1.788, 7.744, 23.858], [0.541, 7.739, 25.445], [2.916, 5.939, 22.29], [0.404, 9.492, 21.989], [0.544, 0.739, 25.446], [8.456, 9.492, 24.343], [1.259, 5.012, 17.605], [8.21, 7.831, 20.267], [9.568, 0.74, 24.058], [4.277, 2.623, 20.458], [7.038, 7.739, 23.858], [0.233, 3.049, 16.059], [1.839, 9.491, 25.816], [0.211, 7.655, 20.215], [7.09, 5.994, 25.818], [9.01, 5.844, 18.416], [2.956, 9.391, 22.113], [6.76, 4.265, 21.795], [1.706, 2.745, 18.843], [5.67, 6.042, 22.17], [1.523, 7.697, 21.772], [1.566, 4.229, 21.744], [3.205, 5.995, 24.344], [5.791, 0.742, 25.446], [4.648, 9.492, 25.87], [7.086, 2.491, 25.815], [4.069, 9.203, 20.187], [9.627, 9.449, 20.384], [9.899, 5.99, 25.868], [1.788, 4.242, 23.86], [5.718, 9.689, 21.462], [8.455, 2.489, 24.344], [8.456, 5.99, 24.343], [4.646, 2.496, 25.871], [8.148, 9.489, 22.213], [7.751, 10.412, 18.112], [5.765, 8.044, 14.518], [9.566, 4.238, 24.059], [0.343, 2.3, 21.555], [3.206, 2.494, 24.343], [7.038, 0.741, 23.859], [8.187, 5.974, 22.131], [5.791, 4.243, 25.447], [5.066, 3.23, 16.784], [7.036, 4.244, 23.86], [5.479, 4.385, 20.226], [1.788, 0.744, 23.858], [9.567, 7.741, 24.056], [6.793, 7.851, 21.677], [8.738, 0.841, 20.61], [0.411, 5.956, 22.022], [6.993, 0.784, 21.739], [5.403, 7.57, 20.151], [4.317, 7.744, 24.057], [9.898, 9.49, 25.87], [1.771, 0.609, 21.605], [0.041, 4.285, 20.298], [4.26, 5.968, 20.734], [8.219, 2.613, 22.18], [9.399, 2.738, 20.434], [8.228, 1.704, 13.603], [6.424, 5.166, 14.183], [6.256, 1.435, 19.842], [6.218, 0.607, 18.192], [6.859, 4.004, 17.436], [2.979, 3.283, 16.403], [8.161, 4.108, 20.261], [5.474, 6.232, 15.059], [8.563, 1.786, 16.143], [2.824, 2.497, 22.168], [4.469, 2.506, 18.431], [7.981, 5.369, 17.055], [2.992, 4.32, 20.338], [2.911, 7.507, 20.309], [4.41, 1.237, 13.941], [3.456, 0.72, 20.406], [1.497, 3.385, 17.302], [5.893, 1.369, 16.551], [1.425, 9.2, 16.013], [9.626, 2.013, 14.874], [2.676, 9.321, 18.517], [4.84, 2.788, 14.608], [10.351, 3.322, 13.625], [9.523, 2.32, 18.836], [6.917, 6.692, 16.421], [5.65, 2.479, 22.005], [8.934, 4.878, 15.744], [3.964, 1.493, 12.352], [1.159, 9.941, 17.87], [10.065, 9.241, 18.223], [4.733, 5.309, 16.392], [5.832, 0.053, 13.913]]}, "structure_after_r2SCAN": {"cell_angstrom": [10.5, 10.5, 31.0], "elements": "Si Si O O O O Si Si O Si Si Si O O Si O O O O O Si Si Si O Si Si O O Si Si O Si O O O O O Si Si O O O O O O O O O O O Si O Si O O O Si O O O Si O O O O O O O O Si Si O O O O O O O O Hf Hf O Hf Hf O O Hf O O Hf Hf O O O Hf O O O O O O O Hf O O Hf Hf Hf Hf O O Hf Hf O O O Hf Hf O O O O O O Hf O O Hf Hf O O O O Hf O O Hf O O O Hf O Hf O Tc O O O Mo O O O Mo O O O Mo O O Mo O Tc O O Mo O O O O O O O O Mo O O O", "tags": "010100010111011111010101011000001110111100011011101101011010000110011010122222112222222112211212121211111112222112212221112122121212211111221111111111111111111111111111111111111", "positions_angstrom": [[0.085, 1.847, 6.2], [1.016, 8.063, 9.218], [5.733, 1.923, 8.862], [1.301, 2.83, 11.394], [9.48, 2.924, 5.569], [9.494, 8.159, 6.14], [8.336, 3.964, 6.196], [1.338, 8.248, 12.212], [6.788, 7.422, 5.91], [2.538, 3.743, 10.832], [6.92, 0.96, 9.535], [1.626, 10.016, 14.731], [6.843, 3.628, 5.621], [4.139, 6.155, 13.944], [5.31, 7.631, 10.88], [2.18, 6.877, 12.332], [6.812, 7.392, 10.385], [10.254, 8.133, 12.563], [8.656, 5.58, 6.091], [7.764, 8.906, 12.802], [0.212, 9.227, 6.491], [0.302, 5.252, 10.052], [4.4, 2.756, 8.467], [10.388, 5.061, 11.63], [8.275, 7.118, 6.572], [7.687, 8.351, 9.404], [1.372, 8.76, 10.659], [4.267, 8.167, 5.129], [3.259, 9.254, 5.879], [3.869, 7.798, 8.247], [1.657, 8.867, 5.768], [5.261, 3.991, 5.882], [9.136, 2.702, 11.453], [4.611, 6.275, 11.354], [3.162, 4.385, 12.195], [4.216, 2.88, 5.257], [5.245, 8.687, 12.104], [8.432, 1.363, 12.02], [6.254, 8.984, 13.334], [3.653, 3.098, 9.857], [1.594, 2.156, 5.651], [10.28, 0.24, 6.004], [2.362, 7.375, 8.675], [4.587, 8.232, 9.597], [1.94, 9.272, 13.321], [8.092, 7.309, 8.192], [8.398, 1.513, 9.146], [1.501, 0.848, 17.382], [2.947, 0.537, 14.859], [3.715, 9.208, 7.449], [10.432, 3.484, 12.058], [8.962, 8.672, 10.333], [5.203, 6.975, 5.808], [0.229, 0.35, 14.606], [8.313, 3.641, 7.776], [9.471, 0.126, 11.843], [9.106, 9.056, 11.902], [0.012, 2.103, 7.801], [0.06, 6.735, 9.455], [4.516, 6.73, 7.247], [3.172, 1.799, 5.928], [5.078, 5.465, 5.182], [3.427, 1.845, 7.539], [1.893, 4.94, 9.941], [10.036, 3.996, 9.406], [3.462, 0.288, 5.371], [4.916, 3.97, 7.494], [7.026, 1.075, 11.192], [6.959, 9.837, 9.102], [9.313, 2.744, 8.67], [3.491, 5.936, 12.48], [0.502, 9.185, 8.109], [1.164, -0.126, 19.906], [4.66, 3.993, 24.133], [2.184, 2.238, 25.891], [4.992, 5.743, 25.945], [10.242, 2.236, 25.945], [2.184, 5.74, 25.892], [5.472, 9.499, 18.47], [9.835, 5.925, 20.555], [3.55, 9.24, 24.418], [7.432, 9.242, 25.889], [6.138, 7.489, 25.519], [0.886, 3.985, 25.52], [4.66, 0.491, 24.134], [2.132, 7.491, 23.932], [0.885, 7.486, 25.519], [3.271, 5.704, 22.361], [0.76, 9.253, 22.105], [0.888, 0.486, 25.521], [8.8, 9.239, 24.418], [1.036, 4.381, 17.878], [8.583, 7.622, 20.398], [9.912, 0.487, 24.133], [4.618, 2.365, 20.532], [7.383, 7.486, 23.932], [0.645, 2.608, 15.984], [2.184, 9.238, 25.891], [0.588, 7.449, 20.281], [7.434, 5.742, 25.892], [9.108, 5.659, 18.593], [3.315, 9.147, 22.175], [7.123, 3.984, 21.878], [2.274, 2.399, 19.078], [6.035, 5.783, 22.257], [1.913, 7.464, 21.852], [1.899, 3.996, 21.82], [3.549, 5.742, 24.418], [6.135, 0.489, 25.52], [4.992, 9.239, 25.945], [7.43, 2.238, 25.89], [4.457, 8.952, 20.243], [9.987, 9.204, 20.533], [10.243, 5.737, 25.943], [2.132, 3.989, 23.935], [6.048, 9.406, 21.589], [8.799, 2.236, 24.419], [8.8, 5.737, 24.418], [4.99, 2.243, 25.946], [8.51, 9.309, 22.264], [7.952, 10.627, 18.008], [6.014, 7.972, 14.559], [9.91, 3.985, 24.134], [0.655, 2.024, 21.607], [3.55, 2.242, 24.418], [7.382, 0.488, 23.934], [8.55, 5.644, 22.129], [6.135, 3.99, 25.521], [5.286, 3.079, 16.727], [7.38, 3.991, 23.935], [5.843, 4.118, 20.319], [2.132, 0.492, 23.933], [9.911, 7.488, 24.131], [7.137, 7.601, 21.765], [9.022, 0.637, 20.536], [0.785, 5.75, 22.088], [7.286, 0.552, 21.816], [5.793, 7.315, 20.225], [4.661, 7.491, 24.131], [10.242, 9.237, 25.944], [2.141, 0.36, 21.674], [0.287, 4.042, 20.471], [4.634, 5.72, 20.824], [8.554, 2.329, 22.284], [9.735, 2.399, 20.445], [8.34, 1.556, 13.624], [6.693, 5.131, 14.034], [6.458, 1.13, 19.979], [6.324, 0.527, 18.184], [7.073, 3.863, 17.357], [3.196, 3.199, 16.687], [8.413, 3.566, 20.191], [5.732, 6.128, 14.971], [8.656, 1.963, 16.112], [3.149, 2.241, 22.21], [4.95, 2.264, 18.467], [8.228, 5.228, 17.102], [3.335, 4.11, 20.424], [3.299, 7.274, 20.377], [4.422, 1.165, 13.949], [3.812, 0.445, 20.46], [1.714, 2.882, 17.547], [5.937, 1.172, 16.477], [1.592, 9.094, 16.052], [9.794, 1.96, 14.892], [2.903, 9.019, 18.55], [4.905, 2.72, 14.604], [10.372, 3.304, 13.652], [10.149, 2.132, 18.831], [7.189, 6.516, 16.384], [5.956, 2.234, 22.116], [9.331, 4.757, 15.912], [3.931, 1.432, 12.376], [1.408, 9.662, 17.931], [10.309, 9.024, 18.337], [4.998, 5.147, 16.267], [5.812, -0.037, 13.88]]}, "run_times": ["melt and quench of 2 cells with the learned potential PET-MAD, 64 runs (177 atoms): 2,484 to 8,202 s each on 4 vCPUs (AMD EPYC, Intel Xeon).", "r²SCAN relaxation, 128 runs (177 atoms): 149 to 1,150 s each on 16 vCPUs (AMD EPYC, Intel Xeon).", "HSE06 single point, 4 runs (177 atoms): 838 to 1,922 s each on 16 vCPUs (AMD EPYC, Intel Xeon)."]}